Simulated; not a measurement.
{"fragment": "SiH3SiH2", "formula": "Si2H5", "covered_by": "O*, 8 in the cell, or 5.9 a nm²", "face": "Mo₃Si(110)", "about": "Part of a network of reactions for the thermal atomic layer deposition of Mo3Si on itself. The slab was cut from the crystal at rev-vdW-DF2's lattice (a = 4.891 Å), and is 6.7 Å thick, with its lowest 44% of atoms held and Si outermost. In rev-vdW-DF2 it had the lowest surface energy of 15 endings of 5 low-index faces that aren't polar, each in its smallest cell, at chemical potentials midway between those of the film's equilibria with its two neighbouring solids. In rev-vdW-DF2's tests of this slab with Cl, CO and an adatom, a finer k-mesh than the energies' moved an energy of adsorption by up to 0.008 eV (0.5%), a wider cell (where the site was the same) by 0.005 eV (0.3%), and more held layers by 0.05 eV (3.1%), where the percentages are of those energies' mean size.", "method": "Plane-wave PAW DFT in our DFT code. rev-vdW-DF2 made the structures and vibrations, from starts that learned potentials proposed, and r²SCAN+rVV10, optB88-vdW and RPBE are single points on those structures. optB88-vdW is close kin to rev-vdW-DF2, so their agreement shows little. RPBE has no dispersion, so it binds large fragments too weakly, to the slab and to each other. A star marks what is adsorbed. Energies are electronic, with no zero-point energy unless they say so. PET-MAD ran with D3 dispersion. The slab is Mo48Si24, with its lowest 32 atoms held, in a cell of 1.35 nm² by 22.5 Å, with a dipole correction. Its k-mesh is 2×2 shifted for structures and 3×3 shifted for energies, which are extrapolated from a Gaussian smearing of 0.2 eV. Each energy had a search for lower electronic states. rev-vdW-DF2's also tested for a magnet, and the other methods have spin only where it found one. In a bond or a structure the slab's atoms are marked (s) and the layer's (l), and z is from the slab's highest atom under the layer alone. Atoms count as bonded within 1.22 times the sum of their covalent radii plus 0.1 Å, and hollows of different stacking aren't told apart. Wavenumbers are with the slab held still, so by the reduced mass the stretch of a bond to one of its atoms is too low, by up to about half where that atom is much the lighter. The layer is held still too, so the stretch of a heavy atom's bond to one of its light atoms can be several times too low. The layer's copies are spectators, and whatever the equation names is added to them. Every structure has that same count, which stay whole on the slab but are arranged anew, and its energy is taken against the layer alone, as its own search arranged it, which needn't be the lowest way. What is added can squeeze the spectators into the rest of a small cell, which can cost more than on a wide face at this coverage. Only a metal atom that is added, bare or in a complex, may bond to spectators, and not if one of its ligands is their like. Any other bond to one counts as another species, and so as another step. Whether such a layer would form, or last at a process's temperature, isn't tested here.", "the_layer_alone_in_rev-vdW-DF2": {"copies_by_their_bonds": {"O to 2 Mo and 1 Si": 8}}, "known_errors": ["Against 9 binding energies of H, O and small molecules on Ru, Rh and Ir, derived from measurements, the mean absolute error was 0.33 eV (29% of the mean size) in rev-vdW-DF2, 0.49 (43%) in r²SCAN+rVV10, 0.33 (29%) in optB88-vdW and 0.29 (25%) in RPBE. In rev-vdW-DF2, all of them were too strong. RPBE's error is mostly that of NH₃ and two alkanes, which it binds too weakly or not at all. In rev-vdW-DF2, 7 differences between them of over 0.2 eV (0.61 on average) were 25% off, and 100% had the right sign. So rev-vdW-DF2 missed our pass mark (0.2 eV and 25%, with differences under 50% off and 85% right in sign). Trends between faces are barely tested. No measured case had a halogen, a precursor or a large ligand, or was on Mo or a compound.", "That check is of clean faces. Among spectators only two values were checked, water's binding among O on Ru and CO's barrier to burning among O on Rh (with 0.44 of a layer, against the measured 0.5), and the mean absolute error was 0.18 eV (20% of the mean size) in rev-vdW-DF2, 0.33 (37%) in r²SCAN+rVV10, 0.18 (21%) in optB88-vdW and 0.27 (30%) in RPBE. These are too few for a pass.", "A lower arrangement may exist. A fragment that is no step's reactant has seldom had such a start.", "Of 161 random states and tops on covered faces, a search twice as long from another seed found one lower by over 0.1 eV for 29 (18%), by 1.12 eV at most, and only a higher one for 25. It found one for 1 of the 2 that had none.", "In 14 random cases with no spin in the narrower cells, VASP's r²SCAN+rVV10 gave the saddles' heights over their two ends within 0.008 eV of this program's on average (1.0% of their mean size), and 0.04 eV at worst."], "search": "The learned potential PET-MAD relaxed 64 starts, and then 32 changes to the lowest. Some were set aside, as it bonded to a spectator (8 starts); it broke up (4 starts). Another learned potential relaxed the lowest again. DFT relaxed 6 of the proposed structures. The given state is from one that was taken from the path of a step.", "reaction": "2 SiH4(g) → SiH3SiH2* + 1.5 H2(g)", "its_energy_eV": {"covered": {"rev-vdW-DF2": -1.65, "r²SCAN+rVV10": -1.93, "optB88-vdW": -1.35, "RPBE": -0.7, "range": "1.23 eV, 87% of their mean size (0.58 eV without RPBE)", "signs": "agree"}, "clean": {"rev-vdW-DF2": -1.93, "r²SCAN+rVV10": -2.07, "optB88-vdW": -1.66, "RPBE": -1.08}}, "rise_from_the_clean_face_eV": {"rev-vdW-DF2": 0.29, "r²SCAN+rVV10": 0.15, "optB88-vdW": 0.3, "RPBE": 0.37, "range": "0.22 eV, 79% of their mean size (0.15 eV without RPBE)", "signs": "agree"}, "in_rev-vdW-DF2": {"bonded": "Si to 2 Mo and 1 Si; H to 1 Mo (×2); Si to 2 Mo and 2 Si", "bonded_on_the_clean_face": "Si to 2 Mo and 1 Si; H to 1 Mo (×2); Si to 2 Mo and 2 Si", "bonds_to_the_slab_Å": {"Si1–Si(s)": [2.32], "Si1–Mo(s)": [2.49, 2.58], "H2–Mo(s)": [1.82], "Si4–Mo(s)": [2.61, 2.63], "Si4–Si(s)": [2.7, 2.76], "H7–Mo(s)": [1.82]}, "own_bonds_Å": {"Si1–H2": 1.71, "Si1–H3": 1.49, "Si1–Si4": 2.67, "Si4–H5": 1.53, "Si4–H6": 1.5, "Si4–H7": 1.74}, "bader_charge_e": -0.34, "bader_charges_e": {"Si1": 0.98, "H2": -0.51, "H3": -0.59, "Si4": 1.52, "H5": -0.64, "H6": -0.62, "H7": -0.48}, "work_function_eV": {"the_layer_alone": 5.3, "with_it": 5.07}, "wavenumbers_cm-1": "152 173 181 250 291 346 455 480 520 556 604 617 679 918 981 1101 1532 1540 1949 2089 2147", "to_the_nearest_spectators_Å": ["H7–O(l) 3.04", "H2–O(l) 3.96", "H2–O(l) 4.05"], "structure_Å": "Si1 0.00 0.00 1.44; H2 0.04 1.71 1.35; H3 -0.30 -0.01 2.90; Si4 2.41 -1.14 1.58; H5 2.34 0.13 2.42; H6 2.50 -2.22 2.62; H7 4.11 -1.21 1.24; Mo(s) 0.84 -1.26 -0.53; Mo(s) 0.07 1.73 -0.47; Si(s) -1.69 -0.43 -0.08; Mo(s) 3.90 -1.02 -0.56; Si(s) 2.38 -3.27 -0.08; Si(s) 2.43 1.01 -0.14; O(l) 6.36 -3.20 0.80; O(l) 0.88 5.47 0.44; O(l) -2.26 4.92 0.47"}, "run_times": ["a search for a fragment's layers with the learned potential PET-MAD (104 atoms): 3,660 s on 16 vCPUs (AMD EPYC).", "anneals by molecular dynamics, and relaxations with a learned potential, and not DFT (80 atoms): 89 s on one shared H100.", "relaxations with a learned potential, and not DFT, 2 runs (80 to 87 atoms): 2 s each on one shared H100.", "rev-vdW-DF2 relaxation of a slab in our DFT code, 11 runs (80 to 87 atoms): 59 to 146 s each on 16 vCPUs (AMD EPYC, Intel Xeon).", "rev-vdW-DF2 single point on a slab in our DFT code, with a search for lower electronic states, 4 runs (80 to 87 atoms): 67 to 939 s each on 16 vCPUs (AMD EPYC, Intel Xeon).", "a search for a fragment's poses with the learned potential PET-MAD (79 atoms): 148 s on 16 vCPUs (AMD EPYC).", "a search for a fragment's poses among spectators with the learned potential PET-MAD (87 atoms): 242 s on 16 vCPUs (AMD EPYC).", "r²SCAN+rVV10 single point on a slab in our DFT code, with a search for lower electronic states, 2 runs (80 to 87 atoms): 158 to 263 s each on 16 vCPUs (AMD EPYC, Intel Xeon).", "optB88-vdW single point on a slab in our DFT code, with a search for lower electronic states, 2 runs (80 to 87 atoms): 61 to 279 s each on 16 vCPUs (AMD EPYC, Intel Xeon).", "RPBE single point on a slab in our DFT code, with a search for lower electronic states, 2 runs (80 to 87 atoms): 59 to 64 s each on 16 vCPUs (AMD EPYC).", "rev-vdW-DF2 force constants of an adsorbate by finite differences in our DFT code, 2 runs (87 atoms): 382 to 513 s each on 16 vCPUs (AMD EPYC, Intel Xeon)."]}